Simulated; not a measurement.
{"formula": "TmCuSi", "space_group": "P6_3/mmc", "property": "surface energy and work function", "of": {"face": "(1 0 -1 0)", "termination": "half a plane of Tm, with CuSi at 1.18 Å beneath it as cut"}, "method": {"name": "r²SCAN on a slab", "program": "our DFT code", "known_error": "In our r²SCAN tests, work functions were 0.2 eV too low on average and up to 0.7 (37 faces of 16 crystals), and five elements' mean surface energies within 21% of measurement; compounds' are untested."}, "notes": ["The surface stress is rough: in our test on one face of a metal, it went from 0.8 to 1.9 N/m with the mesh and the thickness.", "The cut leaves half of one plane on each side, and a face that ends in a whole plane can have very different values.", "The cut breaks 19.9 Tm–Cu (2.99 Å), 19.9 Tm–Si (2.99 Å), 6.6 Cu–Si (2.35 Å) and 6.6 Tm–Tm (3.70 Å) bonds per nm², for the two new faces together.", "The slab is bare and stoichiometric. A learned potential (PET-OMat) chose its cut and starting positions, from which r²SCAN relaxed it, with its middle held. A reconstruction may have been missed, and no other thickness was tried.", "The remaining notes are on the crystal's structure and ground state.", "Tm is calculated as trivalent, with its 4f electrons held in the core, so their moment and levels are left out. Its PAW file is pslibrary's, regenerated with an added f projector that was set by agreement with VASP."], "values": {"surface_energy_J_per_m2": 2.06, "work_function_eV": 2.52, "tensile_surface_stress_averaged_over_directions_N_per_m": -0.3, "outer_atoms_move_out_from_slab_middle_A": {"Tm": -0.23}}, "structure": {"cell": {"a": 4.075, "c": 7.395}, "sites": [["Tm", "2a", 0, 0, 0], ["Cu", "2c", "1/3", "2/3", 0.25], ["Si", "2d", "1/3", "2/3", 0.75]], "relaxed_in": "r²SCAN", "starting_structure": "a measured one from the Crystallography Open Database", "slab": {"atoms": 24, "thickness_A": 14.1, "surface_cell": {"a": 4.08, "b": 7.39, "gamma": 90.0}}}, "ground_state": {"method": "r²SCAN", "program": "our DFT code", "energy_above_hull_meV_per_atom": 0, "magnetic_order_without_4f_moments": "none"}, "notes_on_the_results": {"notes": ["Another cut of this face gives 2.03 J/m²."]}, "run_times": {"this_property": ["The learned potential PET-OMat, first guess at the structure, which DFT may not use (6 atoms): 7 s on 4 vCPUs (Intel Xeon).", "The learned potential PET-OMat, screening and relaxations of candidate slabs, 3 runs (at most 112 atoms): from 34 s (1 face) to 8.9 min (13 faces) on 16 vCPUs (AMD EPYC), summing to 11 min.", "Our DFT code, r²SCAN relaxation in a fixed cell, 5 runs (cell with vacuum): from 16 s (12 atoms, 81 k-points, 6 steps) to 75 s (48 atoms, 25 k-points, 7 steps) on 16 vCPUs (AMD EPYC), summing to 3.8 min.", "Our DFT code, r²SCAN single point, 6 runs: from 18 s (12 atoms, 931 k-points) to 78 s (30 atoms, 84 k-points, cell with vacuum) on 16 vCPUs (AMD EPYC), summing to 4.5 min.", "Our DFT code, r²SCAN single point, 4 runs: from 13 s (6 atoms, 1,764 k-points) to 90 s (6 atoms, 2,184 k-points) on 4 vCPUs (AMD EPYC), summing to 3.6 min.", "Together these used 5.3 vCPU-hours.", "These runs were for 5 cuts of its faces together."]}}